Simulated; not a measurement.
{"formula": "LaNi0.5Fe0.5O3", "space_group": "R-3c", "property": "random alloy", "of": {"alloy": "LaNi1-xFexO3", "x": 0.5}, "method": {"name": "r²SCAN+U (U = 2.5 eV on Fe and 2.4 eV on Ni) on a special quasirandom cell of 80 atoms, at 0 K and without the entropy of mixing", "program": "The DFT code, and icet 4.0 for the arrangement", "known_error": "We have no test on such alloys, and in our tests on eight alloys of two metals, the mixing energy missed the measured or fitted one by 17 meV per atom on average, and by 48 in Cu–Au."}, "notes": ["r²SCAN+U can choose the wrong magnetic order for an end member, or give one to a crystal that really has none.", "The distances are means over each shared site's 6 nearest atoms in the structure that is given, and leave out any bond that the cell has formed since.", "The formation energy is relative to double hcp La, Fe's fitted energy, Ni's fitted energy and O₂'s fitted energy."], "caution": "Some of these results are doubtful; see the notes after them.", "structure": {"cell": {"a": 5.533, "c": 13.345}, "sites": [["La", "6a", 0, 0, 0.25], [{"Ni": 0.5, "Fe": 0.5}, "6b", 0, 0, 0], ["O", "18e", 0.4428, 0, 0.25]], "relaxed_in": "r²SCAN+U", "starting_structure": "one between the relaxed LaNiO3 and LaFeO3, both begun in the structure of LaNiO3, which is a measured one from the Crystallography Open Database"}, "values": {"mixing_energy_meV_per_atom": 11.3, "interaction_parameter_eV_per_shared_site": 0.226, "formation_energy_eV_per_atom": -2.649, "net_spin_moment_μB_per_atom": 0.6, "mean_sizes_of_spin_moments_in_atomic_spheres_μB": {"Fe": 3.8, "Ni": 1.4, "O": 0.08}, "density_g_per_cm3": 6.88, "volume_Å3_per_atom": 11.79, "volume_above_vegards_law_percent": 0.2, "mean_lengths_of_the_given_structures_bonds_Å": {"Ni–O": 1.98, "Fe–O": 1.97}}, "ground_state": {"method": "r²SCAN+U", "program": "dft", "energy_above_hull_meV_per_atom": 14}, "notes_on_the_results": {"notes": ["The cell didn't keep the structure that is given, since the atoms of one kind of site moved 0.15 Å together, so its values are those of a distorted form.", "One of its two starts of the spins gave no result, and may have been far lower, so its energies are only upper limits.", "The cell has no gap in r²SCAN+U, so HSE06 wasn't run.", "By a learned potential, LaFeO3 would distort in this structure and gain 14 meV per atom. Its energy and volume leave that out, while the alloy's cell was free to distort, so the mixing energy may be too low, and the departure from Vegard's law may be the distortion's.", "The mixing energy takes the end members on the cell's own k-points, and would be 11.2 meV per atom with them on their usual meshes. In our tests on small cells of metals, the k-points left errors of up to 4 meV per atom in the mixing energy.", "The cell's spins were started in the ferromagnetic order that was found for LaNiO3, with its ions' orbitals filled as in the end members. Another cell, which was started in LaFeO3's order, gave no result. No other start was tried, so a lower state may exist, and a real alloy's spins may be disordered. The mixing energy is taken from each end member's own lowest state, which for LaFeO3 is antiferromagnetic.", "The cell comes out as a metal with its U, which suits insulators: a U favours moments, and an order of charges or orbitals that would open a gap can be missed.", "The structure is the supercell's average, in LaNiO3's symmetry, and the atoms lie up to 0.22 Å from its sites. A learned potential took the relaxation's first steps, and DFT finished it.", "Another structure of this formula, one from the Materials Project in space group P2_1/c, lies 6 meV per atom below the crystal. That structure has a formation energy of −2.654 eV per atom and 11.8 Å³ per atom, and is listed with 20 atoms in its primitive cell. On its own mesh of k-points, that structure's gap is zero in r²SCAN+U (a full calculation may find another magnetic order, and a gap that differs by about 1 eV)."]}, "run_times": {"this_property": ["r²SCAN+U single point, 26 runs: from 4 s (10 atoms, 50 k-points, spin-polarised, light settings) to 36 s (10 atoms, 9×9×9 k-mesh, spin-polarised) on 4 vCPUs, summing to 6.2 min.", "r²SCAN+U single point (40 atoms, 128 k-points, spin-polarised, light settings): 41 s on 16 vCPUs (AMD EPYC).", "r²SCAN+U search for the lowest filling of the orbitals, 3 runs (10 atoms, 3×3×3 k-mesh, spin-polarised, light settings): 4 to 15 s each on 4 vCPUs, summing to 30 s.", "r²SCAN+U relaxation (10 atoms, 7×7×7 k-mesh, spin-polarised, 5 steps): 25 s on 4 vCPUs (Intel Xeon 6975P-C).", "r²SCAN+U relaxation, 3 runs (20 atoms, spin-polarised): from 5 s (392 k-points, 4 steps) to 7 s (200 k-points, 9 steps) on one H100 GPU, summing to 19 s.", "r²SCAN+U relaxation, 3 runs (40 atoms, spin-polarised): from 76 s (100 k-points, 6 steps) to 2.6 min (196 k-points, 5 steps) on 16 vCPUs (AMD EPYC), summing to 5.5 min.", "r²SCAN+U single point (10 atoms, 50 k-points, spin-polarised, light settings): 16 s on 4 vCPUs (Intel Xeon 6975P-C).", "r²SCAN+U single point with band energies, 5 runs (10 atoms, 9×9×9 k-mesh, spin-polarised): from 16 s (bands at 22 k-points) to 70 s (bands at 688 k-points) on 4 vCPUs, summing to 3.0 min.", "The learned potential PET-OMat, first guess at the structure, which DFT may not use (10 atoms): 12 s on 4 vCPUs (AMD EPYC).", "r²SCAN+U single point, 11 runs: from 3 s (10 atoms, 4×4×4 k-mesh, light settings) to 38 s (10 atoms, 7×7×7 k-mesh, spin-polarised) on 4 vCPUs, summing to 3.0 min.", "r²SCAN+U single point (80 atoms, 120 k-points, spin-polarised): 9.6 min on 32 vCPUs (Intel Xeon).", "r²SCAN+U single point, 2 runs (10 atoms, 960 k-points, spin-polarised): 23 to 27 s each on 16 vCPUs (AMD EPYC).", "r²SCAN+U relaxation, 2 runs (10 atoms, 4×4×4 k-mesh, spin-polarised, 5 steps): 14 to 15 s each on 4 vCPUs (Intel Xeon).", "r²SCAN+U relaxation (80 atoms, 60 k-points, spin-polarised, 2 steps): 9.8 min on 16 vCPUs (Intel Xeon).", "r²SCAN+U single point with band energies, 2 runs (10 atoms, 7×7×7 k-mesh, spin-polarised): 12 s (bands at 89 k-points) and 14 s (bands at 67 k-points) on 16 vCPUs (Intel Xeon).", "The learned potential PET-OMat, relaxations of the shaken end members, with the choice of their supercell (80 atoms): 93 s on 4 vCPUs (AMD EPYC).", "icet and the learned potential PET-OMat, search for a special quasirandom structure, and its relaxation to start DFT from (80 atoms): 30 s on 4 vCPUs (AMD EPYC).", "r²SCAN+U relaxation, with its SCF unconverged, 2 runs (80 atoms, 60 k-points, spin-polarised): 65 min to 2.8 h each on 32 vCPUs (Intel Xeon).", "r²SCAN+U relaxation, out of memory (80 atoms, 60 k-points, spin-polarised): 16 s on 32 vCPUs (AMD EPYC).", "r²SCAN+U relaxation, unconverged (80 atoms, 60 k-points, spin-polarised, 6 steps): 16 min on 16 vCPUs (AMD EPYC).", "Together these used 139 vCPU-hours and 19 s of an H100.", "Its runs, timed or not, include those on its pure end members."]}}